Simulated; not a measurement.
{"formula": "La2Rh2GeSi", "space_group": "P4mm", "property": "electric field gradients and quadrupole couplings", "method": {"name": "r²SCAN", "program": "dft", "known_error": "In our tests on 74 crystals, 83 quadrupole couplings of various elements lay typically 10% from the measured ones, and within 25% four times in five, though small ones can be far off."}, "notes": ["The gradients are for atoms at rest. Vzz is the tensor's principal value of largest size. A coupling is the size of eQVzz/h, for the isotope's tabulated quadrupole moment Q (Stone, IAEA, INDC(NDS)-0833, 2021). A site's number counts its element's sites in the structure's order."], "caution": "Some of these results are doubtful; see the notes after them.", "structure": {"cell": {"a": 4.167, "c": 7.507}, "sites": [["La", "1a", 0, 0, 0], ["La", "1b", 0.5, 0.5, 0.3701], ["Rh", "2c", 0.5, 0, 0.6916], ["Ge", "1a", 0, 0, 0.4972], ["Si", "1b", 0.5, 0.5, 0.8607]], "relaxed_in": "r²SCAN", "starting_structure": "a calculated one from the Open Quantum Materials Database"}, "values": {"sites": {"La1": {"Vzz_1e21_V_per_m2": -2.73, "asymmetry": 0.0, "Vzz_axis": "along c", "isotope": "139La", "quadrupole_coupling_size_MHz": 13.6, "highest_NQR_line_MHz": 2.91}, "La2": {"Vzz_1e21_V_per_m2": -2.41, "asymmetry": 0.0, "Vzz_axis": "along c", "isotope": "139La", "quadrupole_coupling_size_MHz": 12.0, "highest_NQR_line_MHz": 2.57}, "Rh": {"Vzz_1e21_V_per_m2": -5.15, "asymmetry": 0.16}, "Ge": {"Vzz_1e21_V_per_m2": -0.93, "asymmetry": 0.0, "isotope": "73Ge", "quadrupole_coupling_size_MHz": 4.39, "highest_NQR_line_MHz": 0.732}, "Si": {"Vzz_1e21_V_per_m2": -0.5, "asymmetry": 0.0}}}, "ground_state": {"method": "r²SCAN", "program": "dft", "energy_above_hull_meV_per_atom": 81, "magnetic_order": "none"}, "notes_on_the_results": {"notes": ["At Rh, Ge and Si, a coarser mesh of k-points may change the gradient by up to a quarter, or by 0.04 × 10²¹ V/m² where it is small."]}, "run_times": {"this_property": ["r²SCAN single point with electric field gradients (6 atoms, 3,072 k-points): 20 s on 16 vCPUs (AMD EPYC).", "r²SCAN single point with electric field gradients (6 atoms, 1,440 k-points): 31 s on 4 vCPUs (AMD EPYC).", "Together these used 7.4 vCPU-minutes."]}}